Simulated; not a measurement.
{"material": "amorphous Hf₀.₇Nb₀.₃O₂.₁₅ on 4H-SiC", "family": "amorphous insulators on GaN and silicon carbide", "design": {"channel": "4H-SiC", "host": "Hf", "guest": "Nb", "share": 0.3, "nitrogen": 0}, "what": "one cell of amorphous Hf₀.₇Nb₀.₃O₂.₁₅", "formula": "Hf23Nb10O71", "method": "Quenched from the melt with the learned potential PET-MAD, which also gave the vibrations, and relaxed with its cell in r²SCAN (our DFT code). The gap with vibrations is from one snapshot, so its difference from the gap at rest is noisy. A gap is at Γ. It passes over one filled level for every 20 anions, and up to as many empty ones that are spread over fewer than ten atoms. The optical permittivity is from r²SCAN in VASP.", "check_against_measurements": {"summary": "Barriers for holes were compared with 18 photoemission values from three groups, mostly of simple oxides on GaN. A change of insulator within one group's values was 0.63 eV off, against 1.03 eV for predicting no change, but among the metal oxides alone it was hardly better than predicting no change. Barriers for electrons failed the same check (1.6 eV off, no better than no change), and oxynitrides, the interface's own dipole and the other properties are unchecked.", "properties": {"barrier for holes": {"bar": "missed, with an error in a change of 0.63 eV, where 0.5 was allowed and predicting no change gives 1.03", "least_change_taken_as_resolved": "0.65 eV"}}, "failed": {"barrier for electrons": "an error in a change of 1.63 eV, against a bar of 0.50 and 1.60 for predicting no change"}}, "known_limit": "Against 12 measured cases on GaN and SiC, ten of this method's conduction edges were within about 0.8 eV, as often high as low. MgO's was about 3 eV too low, and that of an oxide of Al and Ti 1.5 eV too high. So a change in the barrier for electrons between insulators was no better than predicting none.", "caveats": ["By our own rule, a cell is partly crystallised if its cations' strongest Bragg peak is over half a perfect crystal's. Glassy ones have 0.15 to 0.4 of it, and some lie between.", "The hybrid's gaps of these glasses can miss those of real films by about 2 eV either way. Silica's is 9.9 eV against a measured 8.9 (Afanas'ev and Stesmans, 2000), and MgO's barriers on GaN are 2.3 eV for holes and 0.1 for electrons, against a measured 1.2 and 2.8 (Supardan and colleagues, 2019)."], "quench_ps": 14.1, "partly_crystallised": false, "density_g_cm3": 7.595, "optical_permittivity_zz": 4.385, "gap_ev": {"r2scan": 3.735, "hse06": 4.828, "dielectric_dependent_pbe0": 5.394, "dielectric_dependent_pbe0_with_vibrations": 5.327}, "cations": {"Hf": {"anions_around": 6.652, "median_bond_angstrom": 2.128}, "Nb": {"anions_around": 5.9, "median_bond_angstrom": 1.991}}, "largest_force_left_ev_angstrom": 0.052, "structure_from_learned_potential": {"lattice_angstrom": [[11.057, 0.0, 0.0], [0.0, 11.057, 0.0], [0.0, 0.0, 11.057]], "sites_fractional": [["Hf", 0.3284, 0.7463, 0.7717], ["Hf", 0.2573, 0.3069, 0.2438], ["O", 0.3391, 0.6799, 0.434], ["O", 0.9094, 0.8551, 0.9958], ["O", 0.4015, 0.8177, 0.6109], ["O", 0.6141, 0.336, 0.067], ["O", 0.0069, 0.9678, 0.8265], ["Nb", 0.7771, 0.907, 0.5633], ["O", 0.3243, 0.3536, 0.6093], ["O", 0.9515, 0.0975, 0.1119], ["Hf", 0.7426, 0.1711, 0.4368], ["O", 0.0857, 0.4089, 0.9709], ["O", 0.2201, 0.8936, 0.823], ["Nb", 0.1454, 0.3884, 0.6548], ["Hf", 0.336, 0.0089, 0.0344], ["Hf", 0.1714, 0.5587, 0.045], ["O", 0.8672, 0.5785, 0.6057], ["O", 0.0148, 0.6531, 0.0379], ["O", 0.7651, 0.1967, 0.0137], ["O", 0.7087, 0.2216, 0.792], ["O", 0.4113, 0.5904, 0.9892], ["Hf", 0.0623, 0.7976, 0.9019], ["Hf", 0.0967, 0.1404, 0.463], ["O", 0.7635, 0.5505, 0.1449], ["Nb", 0.6313, 0.1415, 0.1234], ["O", 0.5899, 0.4267, 0.4], ["O", 0.4096, 0.3115, 0.8895], ["Nb", 0.6585, 0.8015, 0.8641], ["O", 0.9239, 0.8347, 0.5426], ["O", 0.8516, 0.4148, 0.9365], ["O", 0.5396, 0.3912, 0.6226], ["O", 0.6095, 0.6239, 0.5444], ["O", 0.3973, 0.8505, 0.0651], ["O", 0.1849, 0.7585, 0.6412], ["Hf", 0.2293, 0.2844, 0.9174], ["O", 0.5629, 0.4592, 0.8785], ["Hf", 0.0206, 0.6763, 0.5606], ["Nb", 0.2504, 0.8433, 0.5043], ["O", 0.3682, 0.9232, 0.4041], ["O", 0.2424, 0.4346, 0.8041], ["O", 0.5579, 0.0276, 0.2482], ["O", 0.5475, 0.7583, 0.2866], ["Nb", 0.4215, 0.4256, 0.7434], ["Hf", 0.9797, 0.3851, 0.3458], ["O", 0.2094, 0.6787, 0.9085], ["O", 0.098, 0.328, 0.5009], ["O", 0.4024, 0.587, 0.7217], ["Hf", 0.4727, 0.705, 0.1283], ["O", 0.2705, 0.6454, 0.1801], ["O", 0.2612, 0.0977, 0.8918], ["O", 0.3086, 0.4358, 0.3697], ["O", 0.7772, 0.0687, 0.6123], ["O", 0.1266, 0.4555, 0.223], ["Hf", 0.9591, 0.2863, 0.0367], ["O", 0.0982, 0.2267, 0.2885], ["Hf", 0.8843, 0.5447, 0.7889], ["Nb", 0.1428, 0.0457, 0.7536], ["O", 0.7364, 0.4527, 0.7442], ["O", 0.767, 0.2958, 0.5704], ["O", 0.5254, 0.5171, 0.1754], ["Hf", 0.2061, 0.5901, 0.3419], ["O", 0.7047, 0.9595, 0.8851], ["O", 0.1535, 0.9448, 0.071], ["Hf", 0.7092, 0.4748, 0.5521], ["O", 0.9946, 0.6947, 0.7686], ["O", 0.4371, 0.2653, 0.2697], ["O", 0.6936, 0.2309, 0.2669], ["O", 0.0945, 0.001, 0.34], ["O", 0.1403, 0.5442, 0.6126], ["Hf", 0.445, 0.3355, 0.4597], ["Nb", 0.7, 0.3467, 0.8959], ["Hf", 0.694, 0.4224, 0.2429], ["O", 0.7331, 0.0008, 0.1181], ["O", 0.2819, 0.1896, 0.4246], ["O", 0.8227, 0.7848, 0.2328], ["O", 0.6399, 0.8662, 0.4637], ["O", 0.1656, 0.223, 0.7518], ["O", 0.9207, 0.2104, 0.4175], ["O", 0.7773, 0.6656, 0.8879], ["O", 0.6375, 0.759, 0.0467], ["O", 0.9778, 0.3805, 0.7194], ["O", 0.1394, 0.2153, 0.0692], ["Hf", 0.8573, 0.0275, 0.9625], ["Hf", 0.4196, 0.0876, 0.3503], ["Hf", 0.6905, 0.8912, 0.2741], ["Nb", 0.467, 0.4387, 0.0329], ["O", 0.3026, 0.3916, 0.0767], ["O", 0.4928, 0.1091, 0.0319], ["O", 0.0124, 0.1155, 0.6318], ["O", 0.9385, 0.1801, 0.8749], ["O", 0.198, 0.0006, 0.5885], ["O", 0.7874, 0.0016, 0.3872], ["Hf", 0.8742, 0.219, 0.6989], ["Hf", 0.506, 0.7405, 0.474], ["O", 0.8906, 0.3534, 0.1877], ["O", 0.0327, 0.5565, 0.4095], ["Hf", 0.8297, 0.6968, 0.0799], ["O", 0.2923, 0.0937, 0.194], ["Nb", 0.1028, 0.0622, 0.182], ["O", 0.811, 0.4491, 0.3879], ["O", 0.1297, 0.7588, 0.4172], ["O", 0.7167, 0.8187, 0.6957], ["O", 0.4953, 0.7973, 0.8362], ["O", 0.5389, 0.1703, 0.4656]]}, "structure_after_r2scan": {"lattice_angstrom": [[10.999, -0.008, -0.084], [-0.008, 11.179, 0.099], [-0.084, 0.099, 10.973]], "sites_fractional": [["Hf", 0.328, 0.7495, 0.7667], ["Hf", 0.2571, 0.3088, 0.2454], ["O", 0.3335, 0.6854, 0.43], ["O", 0.9106, 0.8528, 0.9964], ["O", 0.3964, 0.8201, 0.6066], ["O", 0.6138, 0.3353, 0.067], ["O", 0.007, 0.9675, 0.8267], ["Nb", 0.7791, 0.9095, 0.5632], ["O", 0.3218, 0.3571, 0.6117], ["O", 0.9542, 0.0939, 0.1168], ["Hf", 0.7425, 0.1711, 0.4402], ["O", 0.0849, 0.4052, 0.9685], ["O", 0.2204, 0.8923, 0.8237], ["Nb", 0.1435, 0.3909, 0.6565], ["Hf", 0.3363, 0.0068, 0.0377], ["Hf", 0.174, 0.5558, 0.0372], ["O", 0.865, 0.5791, 0.6031], ["O", 0.0159, 0.6496, 0.0334], ["O", 0.7652, 0.1963, 0.015], ["O", 0.7054, 0.2257, 0.7912], ["O", 0.4069, 0.589, 0.9869], ["Hf", 0.0601, 0.7944, 0.8969], ["Hf", 0.101, 0.143, 0.4683], ["O", 0.7691, 0.5476, 0.1458], ["Nb", 0.6314, 0.1428, 0.1243], ["O", 0.5899, 0.4233, 0.3994], ["O", 0.4116, 0.3124, 0.8911], ["Nb", 0.6611, 0.8015, 0.8622], ["O", 0.9247, 0.8364, 0.5421], ["O", 0.8515, 0.4123, 0.9362], ["O", 0.5377, 0.3926, 0.6237], ["O", 0.6047, 0.6218, 0.5385], ["O", 0.3995, 0.8493, 0.0623], ["O", 0.1796, 0.7649, 0.633], ["Hf", 0.2303, 0.2818, 0.9187], ["O", 0.5618, 0.4635, 0.8794], ["Hf", 0.0172, 0.6756, 0.5542], ["Nb", 0.2421, 0.8473, 0.4936], ["O", 0.3693, 0.9246, 0.4025], ["O", 0.2435, 0.4344, 0.8071], ["O", 0.559, 0.0303, 0.2517], ["O", 0.5449, 0.7614, 0.2846], ["Nb", 0.4208, 0.4305, 0.7442], ["Hf", 0.9798, 0.3845, 0.3462], ["O", 0.2072, 0.6766, 0.9006], ["O", 0.1003, 0.3301, 0.501], ["O", 0.3984, 0.5896, 0.7181], ["Hf", 0.4756, 0.7035, 0.1253], ["O", 0.2695, 0.6418, 0.175], ["O", 0.2612, 0.0961, 0.8934], ["O", 0.3106, 0.4378, 0.3693], ["O", 0.7795, 0.0689, 0.6156], ["O", 0.1254, 0.4522, 0.2226], ["Hf", 0.959, 0.2835, 0.0379], ["O", 0.0998, 0.2232, 0.2908], ["Hf", 0.8834, 0.5453, 0.7888], ["Nb", 0.1435, 0.0454, 0.7547], ["O", 0.7337, 0.4561, 0.7441], ["O", 0.7659, 0.297, 0.5712], ["O", 0.5293, 0.5179, 0.174], ["Hf", 0.2056, 0.5897, 0.3383], ["O", 0.7062, 0.9579, 0.8854], ["O", 0.1563, 0.9455, 0.079], ["Hf", 0.7078, 0.4751, 0.5504], ["O", 0.9911, 0.6965, 0.7641], ["O", 0.4376, 0.2666, 0.2683], ["O", 0.6937, 0.2305, 0.2681], ["O", 0.1083, 0.9998, 0.352], ["O", 0.1359, 0.5475, 0.619], ["Hf", 0.4444, 0.3347, 0.4634], ["Nb", 0.6983, 0.3472, 0.8949], ["Hf", 0.6939, 0.4205, 0.2427], ["O", 0.7328, 0.0011, 0.1191], ["O", 0.2874, 0.1939, 0.4285], ["O", 0.8206, 0.7832, 0.2355], ["O", 0.6404, 0.8649, 0.464], ["O", 0.1636, 0.2251, 0.7531], ["O", 0.9222, 0.2104, 0.4219], ["O", 0.7785, 0.6642, 0.8881], ["O", 0.6391, 0.7551, 0.046], ["O", 0.9755, 0.3801, 0.7184], ["O", 0.1409, 0.213, 0.072], ["Hf", 0.8585, 0.0241, 0.9673], ["Hf", 0.4217, 0.0893, 0.3534], ["Hf", 0.6904, 0.8914, 0.2745], ["Nb", 0.4665, 0.4395, 0.0327], ["O", 0.3023, 0.391, 0.0763], ["O", 0.4917, 0.1105, 0.0327], ["O", 0.0129, 0.1159, 0.6342], ["O", 0.9374, 0.1764, 0.8771], ["O", 0.2011, 0.004, 0.592], ["O", 0.7865, 0.0027, 0.3898], ["Hf", 0.8746, 0.2188, 0.7006], ["Hf", 0.5025, 0.7439, 0.4729], ["O", 0.8901, 0.3484, 0.1876], ["O", 0.0329, 0.5545, 0.4075], ["Hf", 0.8319, 0.6951, 0.0827], ["O", 0.2958, 0.0923, 0.1969], ["Nb", 0.1076, 0.061, 0.1883], ["O", 0.8123, 0.4473, 0.3875], ["O", 0.1236, 0.7578, 0.4065], ["O", 0.7177, 0.818, 0.6947], ["O", 0.4966, 0.7951, 0.8332], ["O", 0.5418, 0.1712, 0.4691]]}, "run_times": ["r²SCAN and HSE06 on the channel's crystal in our DFT code (8 atoms): 8 s on 16 vCPUs (Intel Xeon).", "melt, quench and vibrations of the glass with PET-MAD, 6 runs (104 atoms): 2,087 to 2,902 s each on 4 vCPUs (AMD EPYC).", "r²SCAN relaxation of the glass in our DFT code, 6 runs (104 atoms): 132 to 905 s each on 16 vCPUs (AMD EPYC, Intel Xeon).", "levels of the glass in our DFT code, once with HSE06 and twice with dielectric-dependent PBE0, 6 runs (104 atoms): 396 to 592 s each on 16 vCPUs (AMD EPYC, Intel Xeon).", "melt and quench of the insulator on the channel with PET-MAD, 10 runs (265 atoms): 1,234 to 2,702 s each on 16 vCPUs (AMD EPYC, Intel Xeon).", "r²SCAN relaxation of the stack in our DFT code, 10 runs (361 atoms): 233 to 558 s each on 16 vCPUs (AMD EPYC, Intel Xeon)."]}